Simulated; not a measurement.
{"formula": "Sc5Al4", "space_group": "P6_3/mcm", "property": "a calculation that gave no result", "of": {"calculation": "magnetocrystalline anisotropy", "settings": {"functional": "r2SCAN", "self-consistent": false}}, "method": {"name": "magnetocrystalline anisotropy, for the crystal as relaxed in r²SCAN", "program": "dft"}, "caution": "The crystal's structure or ground state is in some doubt; see the notes after the results.", "structure": {"cell": {"a": 8.426, "c": 5.979}, "sites": [["Sc", "4d", "1/3", "2/3", 0], ["Sc", "6g", 0.2921, 0, 0.25], ["Al", "2b", 0, 0, 0], ["Al", "6g", 0.6336, 0, 0.25]], "relaxed_in": "r²SCAN", "starting_structure": "a calculated one from the Alexandria database"}, "ground_state": {"method": "r²SCAN", "program": "dft", "energy_above_hull_meV_per_atom": 50, "magnetic_order": "ferromagnetic", "kind_of_order_is_decided_in_this_method": false}, "notes_on_the_results": {"notes": ["The anisotropy is not settled, since the spins' response to spin–orbit coupling could not be solved.", "The remaining notes are on the crystal's structure and ground state.", "The magnetic order is undecided, since the lowest states are too close to rank with confidence. DFT often gives a metal weak moments that the real one lacks, so this one's may not be real."]}, "run_times": {"this_calculation": ["r²SCAN single point with force-theorem magnetic anisotropy, stopped by an error (18 atoms, 175 k-points, spin-polarised): 51 s on 16 vCPUs (AMD EPYC)."]}}